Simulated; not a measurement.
{"formula": "SiO2", "space_group": "Cc", "property": "point defect", "of": {"defect": "interstitial Li"}, "method": {"name": "HSE06 supercell at one k-point, with the atoms held where r²SCAN left them after a search in PBEsol, and corrected for its size", "program": "VASP 6.6.1, with our DFT code for the band gap and the permittivities, and pydefect 0.10.1 for the correction"}, "notes": ["Charges from +1 to −1 were calculated, in a supercell of 48 atoms whose images lie 9.6 Å apart. There, at one mean-value k-point, away from Γ, VASP relaxed nine defect structures with PBEsol, and then, with r²SCAN, the best at each charge that the defect held. A relaxation stops, often at its first step in the second functional, once it is predicted to gain under 4 meV more in the first or 8 meV in the second, and that gain is counted. One that runs out of steps may have up to 50 meV left. The size correction (after Kumagai and Oba) uses a static permittivity of 3.7 to 3.9 by axis.", "Only its likeliest places were calculated, so a lower one may have been missed. Only the nearest neighbours are listed, so longer bonds may be left out.", "The remaining notes are on the crystal's structure and ground state.", "The gap in r²SCAN is typically 20 to 30% too narrow, by our tests."], "caution": "Some of these results are doubtful; see the notes after them.", "values": {"host_band_gap_eV": 7.5, "stable_charges": null, "transition_levels": [{"charges": "+1/0", "above_valence_band_eV": null, "below_conduction_band_eV": null}]}, "structure": {"cell": {"a": 5.053, "b": 8.613, "c": 8.282, "beta": 91.94}, "sites": [["Si", "4a", 0, 0.1262, 0], ["Si", "4a", 0.0026, 0.2096, 0.6257], ["O", "4a", 0.2995, 0.1562, 0.0661], ["O", "4a", 0.301, 0.2705, 0.6041], ["O", "4a", 0.4402, 0.4433, 0.0183], ["O", "4a", 0.4624, 0.328, 0.313]], "relaxed_in": "r²SCAN", "starting_structure": "a calculated one from the Materials Project"}, "ground_state": {"method": "r²SCAN", "program": "our DFT code", "energy_above_hull_meV_per_atom": 8, "magnetic_order": "none"}, "notes_on_the_results": {"notes": ["VASP then ran HSE06 on two of the defect's structures and on the perfect cell, with the atoms held. Those are the states that were stable in r²SCAN or might become so, and the hybrid hasn't tested any other charge. The valence-band top is the perfect cell's highest level, moved by r²SCAN's step from its k-point to the true top, and the gap of 7.5 eV is HSE06's by our DFT code.", "The study in r²SCAN has these doubts. At a charge of +1 the search missed a lower structure, that of the next charge, so its energy and levels aren't settled. That charge may be the lowest in mid-gap, so the energy there isn't settled. The hybrid ran only on its structures, so a level beside a charge of +1 isn't settled here either.", "As the Fermi level rises through the gap, the defect's charge seems to go from +1 to 0. (+1/0) isn't settled: at a charge of 0, not every starting structure settled in the search for a distortion that traps its electron. It isn't known whether the defect can turn negative.", "Counting from the valence-band top, the study from r²SCAN's energies, in the same gap, has (+1/0) at 7.07 eV. Not all of that study's levels are settled.", "At a charge of +1, it has 3 O at 2.00 Å.", "In HSE06 some of the charge is in a band at a charge of 0, so that state is left out.", "These further numbers aren't settled. A state at a charge of 0 isn't counted, since some of the charge is in a band. If it is counted, then by HSE06's own states, at +1 and 0, (+1/0) lies 0.47 eV below the conduction-band bottom. The energy of so spread an electron depends on the cell. At its one k-point, the perfect crystal's lowest empty level lies 0.46 eV above the conduction-band bottom, and the electron gains up to 0.18 eV by exchange with itself.", "HSE06 often makes so wide a gap too narrow, by a few tenths of an eV or, in the widest, by over 2 eV, so levels may lie further from one edge or both than is given, and one just inside the true gap may be missed.", "The remaining notes are on the crystal's structure and ground state.", "The crystal lies 8 meV per atom above another structure of this formula, a measured one (COD 9005017) in space group P3_221."], "on_the_method": {"known_error": "This sort of defect wasn't checked systematically, but donors' levels deeper than 0.1 eV were 0.3 eV from measured ones on average, and anion vacancies' 0.5 eV."}}, "run_times": {"this_property": ["Our DFT code, r²SCAN single point (12 atoms, 48 k-points): 7 s on 4 vCPUs (AMD EPYC).", "Our DFT code, HSE06 single point with band energies (12 atoms, 30 k-points, bands at 1 k-point): 33 s on 16 vCPUs (AMD EPYC).", "Our DFT code, r²SCAN single point with band energies (12 atoms, 108 k-points, bands at 4 k-points): 13 s on 4 vCPUs (AMD EPYC).", "Our DFT code, r²SCAN DFPT Γ-point phonons, permittivity and Born charges with their ground state (12 atoms, 48 k-points, further k-points of its own for the field's response): 19 s on 16 vCPUs (AMD EPYC).", "pydefect, finite-size charge corrections, 14 runs: 2 to 3 s each on 4 vCPUs, summing to 30 s.", "Its runs, timed or not, include those on the perfect crystal, and the semilocal search for the defect's structures."]}}